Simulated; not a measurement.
{"formula": "BaTiO3", "space_group": "Pm-3m", "property": "the elastic constants, and the bulk, shear and Young's moduli", "method": {"name": "small strains, starting from the crystal as relaxed in revPBE", "program": "our DFT code", "run_in": "revPBE", "as_run": ["Our DFT code strained the relaxed crystal, in revPBE."], "in_general": "The cell is strained slightly along each independent direction, its atoms are relaxed, and the elastic constants are read from the stresses, in the ground state's own method and magnetic order. The moduli are Hill's means for a dense polycrystal at 0 K. They say how a perfect crystal gives at first, and nothing of when it yields or breaks. Our DFT code, VASP or ABINIT gives the forces and stresses, and our own scripts fit the constants to them. Outside our DFT code they also relax the atoms, and they correct VASP's stress for its cutoff."}, "notes": ["Our DFT code strained the relaxed crystal, in revPBE."], "values": {"bulk_modulus_in_GPa": 153, "shear_modulus_in_GPa": 101, "Young's_modulus_in_GPa": 248}, "structure": {"cell": {"a": 4.045}, "sites": [["Ba", "1a", 0, 0, 0], ["Ti", "1b", 0.5, 0.5, 0.5], ["O", "3c", 0, 0.5, 0.5]], "relaxed_in": "revPBE", "starting_structure": "a calculated one from the Materials Project"}, "notes_on_the_results": {"notes": ["Elastic constants in GPa (atoms relaxed under strains of about 1%): C₁₁ = 262, C₁₂ = 97.7, C₄₄ = 115.", "A polycrystal, by Hill's mean: bulk modulus 153 GPa, shear modulus 101 GPa, Young's modulus 248 GPa, Poisson's ratio 0.23."]}, "run_times": {"this_calculation": ["Our DFT code, revPBE relaxation in a fixed cell for the elastic constants, 2 runs (5 atoms, 256 k-points, 1 step): 2 s each on 4 vCPUs (AMD EPYC)."]}}